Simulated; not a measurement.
{"material": "AlSb/CdS₀.₆₈₇₅Se₀.₁₂₅Te₀.₁₈₇₅ on GaSb(110)", "family": "junctions between semiconductors of different families", "design": {"substrate": "GaSb", "face": "110", "first": "AlSb", "second": "CdS0.6875Se0.125Te0.1875"}, "junction": "AlSb/CdS₀.₆₈₇₅Se₀.₁₂₅Te₀.₁₈₇₅ on GaSb(110)", "substrate": "GaSb", "face": "110", "method": "VASP. Each layer is strained to the substrate's lattice and relaxed in r²SCAN+rVV10. Its band edges are HSE06's, plus the shift that spin–orbit coupling gives the valence edge in r²SCAN. A superlattice of the two, relaxed in r²SCAN, lines them up. An alloy's conduction edge is the centre of its lowest unfolded valley. Its valence edge comes from the centre of its cell's three top levels, split again by the standard three-band formula, with its parents' calculated splitting under this strain and the cell's own strength of spin–orbit coupling.", "check_against_measurements": {"summary": "Against 14 measured junctions between families, the barrier for holes missed by 0.38 eV on average and by up to 0.75. Ten have germanium or its tin alloy as one side, six of them from one laboratory, and all ten steps came out too large in size. Only two join a III–V to a II–VI, and both came out about 0.2 eV too small. The other two, with silicon and copper chloride, came out 0.6 eV too small, and silicon-rich layers were left out of these rules after that was seen. Ten were measured on (001), where the offset depends on the interface's make-up, and all were calculated on (110). Barriers for electrons missed by 0.34 on average, their changes were no better than predicting none, and the gaps weren't scored.", "properties": {"barrier for holes": {"bar": "missed, with values 0.38 eV off on average against a bar of 0.34, though its error in a change is 0.17 where predicting no change has 0.49", "least_change_taken_as_resolved": "0.65 eV"}}, "failed": {"barrier for electrons": "an error in a change of 0.34 eV, against a bar of 0.17 and 0.33 for predicting no change"}}, "limits": "The atoms are at rest and the interfaces abrupt. Each layer is taken as coherent and uniform, whether or not it could be grown so. This method's gaps are mostly too small, by up to about 0.3 eV in cubic III–V compounds, 0.5 in cubic II–VI ones and 0.9 in ZnO, so it can close a narrow gap that is really open. Real interfaces between families mix and dope each other, which is left out. Against the centre of the top levels in cells of 256 atoms, in r²SCAN without spin–orbit coupling, an alloy's valence edge was mostly within 0.04 eV, but up to 0.12 too low in alloys of very unlike anions, whose highest, partly localised level lay up to 0.18 above it. The small cell also mixes the valleys, so the conduction edge can lie 0.3 eV above the cell's lowest level, and is then uncertain by about 0.1.", "definition": "A barrier is the step in energy that a carrier meets in passing from the first layer into the second, as the mean of the superlattice's two interfaces. For electrons it is the second layer's conduction edge less the first's, and for holes the first layer's valence edge less the second's.", "barriers_eV": {"HSE06": {"electrons": -1.236, "holes": 1.109}, "HSE06 with spin–orbit coupling": {"electrons": -1.236, "holes": 1.203}}, "alignment_as_calculated": "of type II, with electrons in the second layer and holes in the first, whose edges lie 0.20 eV apart (within the method's error of touching)", "first_layer": {"material": "AlSb", "cell": "four atoms", "unstrained_a_by_Vegards_law_A": 6.165, "mean_strain_in_plane_percent": -0.91, "strain_along_growth_axis_percent": 0.58, "mean_tensile_stress_in_plane_GPa": -1.1, "mean_bond_lengths_A": {"Al–Sb": 2.659}, "band_gap_eV": {"HSE06": 1.627, "HSE06 with spin–orbit coupling": 1.433}, "HSE06_valleys_above_conduction_edge_eV": {"X": [0.08, 0.08, -0.0], "Δ": [0.07, 0.07, 0.0], "L": [0.34, 0.34, 0.2, 0.2], "Γ": [0.64]}, "r2SCAN_splitting_of_top_two_valence_bands_eV": 0.077, "structure_before_relaxing": {"cell_A": [[4.32, 0.0, 0.0], [0.0, 6.109, 0.0], [0.0, 0.0, 4.383]], "symbols": ["Al", "Sb", "Al", "Sb"], "positions_A": [[0.0, 0.0, 1.096], [0.0, 1.527, 3.287], [2.16, 3.054, 3.287], [2.16, 4.582, 1.096]]}, "structure_after_relaxing": {"cell_A": [[4.32, 0.0, 0.0], [0.0, 6.109, 0.0], [0.0, 0.0, 4.385]], "symbols": ["Al", "Sb", "Al", "Sb"], "positions_A": [[-0.0, 0.007, 1.096], [0.0, 1.52, 3.288], [2.16, 3.062, 3.288], [2.16, 4.575, 1.096]]}}, "second_layer": {"material": "CdS0.6875Se0.125Te0.1875", "cell": "one special quasirandom structure of 32 atoms", "unstrained_a_by_Vegards_law_A": 6.019, "mean_strain_in_plane_percent": 1.5, "strain_along_growth_axis_percent": -1.58, "mean_tensile_stress_in_plane_GPa": 1.4, "mean_bond_lengths_A": {"Cd–S": 2.568, "Cd–Se": 2.665, "Cd–Te": 2.797}, "band_gap_eV": {"HSE06": 1.501, "HSE06 with spin–orbit coupling": 1.4}, "HSE06_valleys_above_conduction_edge_eV": {"Γ": [0.0], "L": [1.7, 1.7, 1.87, 1.87], "X": [2.32, 2.32, 2.21], "Δ": [2.42, 2.42, 2.33]}, "splitting_of_top_two_valence_bands_from_its_parents_under_this_strain_eV": 0.092, "small_cells_own_highest_level_above_the_valence_edge_eV": 0.145, "structure_before_relaxing": {"cell_A": [[8.639, 0.0, 0.0], [0.0, 12.218, 0.0], [0.0, 0.0, 8.437]], "symbols": ["Cd", "S", "Cd", "S", "Cd", "S", "Cd", "Se", "Cd", "Se", "Cd", "S", "Cd", "S", "Cd", "Te", "Cd", "S", "Cd", "S", "Cd", "S", "Cd", "Te", "Cd", "S", "Cd", "S", "Cd", "S", "Cd", "Te"], "positions_A": [[0.0, 0.0, 1.055], [0.0, 1.527, 3.164], [2.16, 3.054, 3.164], [2.16, 4.582, 1.055], [0.0, 0.0, 5.273], [0.0, 1.527, 7.382], [2.16, 3.054, 7.382], [2.16, 4.582, 5.273], [0.0, 6.109, 1.055], [0.0, 7.636, 3.164], [2.16, 9.164, 3.164], [2.16, 10.691, 1.055], [0.0, 6.109, 5.273], [0.0, 7.636, 7.382], [2.16, 9.164, 7.382], [2.16, 10.691, 5.273], [4.32, 0.0, 1.055], [4.32, 1.527, 3.164], [6.48, 3.054, 3.164], [6.48, 4.582, 1.055], [4.32, 0.0, 5.273], [4.32, 1.527, 7.382], [6.48, 3.054, 7.382], [6.48, 4.582, 5.273], [4.32, 6.109, 1.055], [4.32, 7.636, 3.164], [6.48, 9.164, 3.164], [6.48, 10.691, 1.055], [4.32, 6.109, 5.273], [4.32, 7.636, 7.382], [6.48, 9.164, 7.382], [6.48, 10.691, 5.273]]}, "structure_after_relaxing": {"cell_A": [[8.639, 0.0, 0.0], [0.0, 12.218, 0.0], [0.0, 0.0, 8.378]], "symbols": ["Cd", "S", "Cd", "S", "Cd", "S", "Cd", "Se", "Cd", "Se", "Cd", "S", "Cd", "S", "Cd", "Te", "Cd", "S", "Cd", "S", "Cd", "S", "Cd", "Te", "Cd", "S", "Cd", "S", "Cd", "S", "Cd", "Te"], "positions_A": [[0.007, -0.082, 1.047], [0.021, 1.574, 3.033], [2.159, 3.028, 3.059], [2.171, 4.588, 1.038], [0.0, 0.273, 5.232], [0.021, 1.571, 7.436], [2.164, 3.013, 7.41], [2.177, 4.573, 5.243], [-0.002, 5.947, 0.998], [0.012, 7.628, 3.055], [2.224, 9.105, 2.977], [2.167, 10.736, 1.03], [0.092, 6.223, 5.303], [0.013, 7.627, 7.434], [2.16, 9.047, 7.495], [2.167, 10.725, 5.25], [4.312, -0.07, 1.041], [4.298, 1.575, 3.034], [6.481, 2.937, 2.979], [6.466, 4.587, 1.037], [4.319, 0.287, 5.238], [4.298, 1.574, 7.437], [6.476, 2.923, 7.488], [6.468, 4.58, 5.24], [4.318, 6.002, 1.042], [4.306, 7.613, 3.049], [6.414, 9.085, 2.99], [6.471, 10.728, 1.031], [4.234, 6.276, 5.239], [4.306, 7.624, 7.423], [6.478, 9.029, 7.483], [6.472, 10.726, 5.25]]}}, "superlattice_before_relaxing": {"cell_A": [[8.639, 0.0, 0.0], [0.0, 12.218, 0.0], [0.0, 0.0, 34.294]], "symbols": ["Al", "Sb", "Al", "Sb", "Al", "Sb", "Al", "Sb", "Al", "Sb", "Al", "Sb", "Al", "Sb", "Al", "Sb", "Al", "Sb", "Al", "Sb", "Al", "Sb", "Al", "Sb", "Al", "Sb", "Al", "Sb", "Al", "Sb", "Al", "Sb", "Al", "Sb", "Al", "Sb", "Al", "Sb", "Al", "Sb", "Al", "Sb", "Al", "Sb", "Al", "Sb", "Al", "Sb", "Al", "Sb", "Al", "Sb", "Al", "Sb", "Al", "Sb", "Al", "Sb", "Al", "Sb", "Al", "Sb", "Al", "Sb", "Cd", "S", "Cd", "S", "Cd", "S", "Cd", "Se", "Cd", "Se", "Cd", "S", "Cd", "S", "Cd", "Te", "Cd", "S", "Cd", "S", "Cd", "S", "Cd", "Te", "Cd", "S", "Cd", "S", "Cd", "S", "Cd", "Te", "Cd", "S", "Cd", "S", "Cd", "S", "Cd", "Se", "Cd", "Se", "Cd", "S", "Cd", "S", "Cd", "Te", "Cd", "S", "Cd", "S", "Cd", "S", "Cd", "Te", "Cd", "S", "Cd", "S", "Cd", "S", "Cd", "Te"], "positions_A": [[0.0, 0.007, 1.096], [0.0, 1.52, 3.288], [2.16, 3.062, 3.288], [2.16, 4.575, 1.096], [0.0, 0.007, 5.481], [0.0, 1.52, 7.673], [2.16, 3.062, 7.673], [2.16, 4.575, 5.481], [0.0, 0.007, 9.865], [0.0, 1.52, 12.058], [2.16, 3.062, 12.058], [2.16, 4.575, 9.865], [0.0, 0.007, 14.25], [0.0, 1.52, 16.442], [2.16, 3.062, 16.442], [2.16, 4.575, 14.25], [0.0, 6.116, 1.096], [0.0, 7.629, 3.288], [2.16, 9.171, 3.288], [2.16, 10.684, 1.096], [0.0, 6.116, 5.481], [0.0, 7.629, 7.673], [2.16, 9.171, 7.673], [2.16, 10.684, 5.481], [0.0, 6.116, 9.865], [0.0, 7.629, 12.058], [2.16, 9.171, 12.058], [2.16, 10.684, 9.865], [0.0, 6.116, 14.25], [0.0, 7.629, 16.442], [2.16, 9.171, 16.442], [2.16, 10.684, 14.25], [4.32, 0.007, 1.096], [4.32, 1.52, 3.288], [6.48, 3.062, 3.288], [6.48, 4.575, 1.096], [4.32, 0.007, 5.481], [4.32, 1.52, 7.673], [6.48, 3.062, 7.673], [6.48, 4.575, 5.481], [4.32, 0.007, 9.865], [4.32, 1.52, 12.058], [6.48, 3.062, 12.058], [6.48, 4.575, 9.865], [4.32, 0.007, 14.25], [4.32, 1.52, 16.442], [6.48, 3.062, 16.442], [6.48, 4.575, 14.25], [4.32, 6.116, 1.096], [4.32, 7.629, 3.288], [6.48, 9.171, 3.288], [6.48, 10.684, 1.096], [4.32, 6.116, 5.481], [4.32, 7.629, 7.673], [6.48, 9.171, 7.673], [6.48, 10.684, 5.481], [4.32, 6.116, 9.865], [4.32, 7.629, 12.058], [6.48, 9.171, 12.058], [6.48, 10.684, 9.865], [4.32, 6.116, 14.25], [4.32, 7.629, 16.442], [6.48, 9.171, 16.442], [6.48, 10.684, 14.25], [0.007, 12.136, 18.586], [0.021, 1.574, 20.571], [2.159, 3.028, 20.598], [2.171, 4.588, 18.577], [0.0, 0.273, 22.771], [0.021, 1.571, 24.975], [2.164, 3.013, 24.949], [2.177, 4.573, 22.781], [8.638, 5.947, 18.536], [0.012, 7.628, 20.594], [2.224, 9.105, 20.516], [2.167, 10.736, 18.569], [0.092, 6.223, 22.842], [0.013, 7.627, 24.973], [2.16, 9.047, 25.033], [2.167, 10.725, 22.789], [4.312, 12.148, 18.58], [4.298, 1.575, 20.572], [6.481, 2.937, 20.517], [6.466, 4.587, 18.576], [4.319, 0.287, 22.776], [4.298, 1.574, 24.976], [6.476, 2.923, 25.026], [6.468, 4.58, 22.779], [4.318, 6.002, 18.58], [4.306, 7.613, 20.587], [6.414, 9.085, 20.528], [6.471, 10.728, 18.57], [4.234, 6.276, 22.778], [4.306, 7.624, 24.962], [6.478, 9.029, 25.021], [6.472, 10.726, 22.789], [0.007, 12.136, 26.963], [0.021, 1.574, 28.949], [2.159, 3.028, 28.975], [2.171, 4.588, 26.955], [0.0, 0.273, 31.148], [0.021, 1.571, 33.352], [2.164, 3.013, 33.327], [2.177, 4.573, 31.159], [8.638, 5.947, 26.914], [0.012, 7.628, 28.972], [2.224, 9.105, 28.894], [2.167, 10.736, 26.946], [0.092, 6.223, 31.219], [0.013, 7.627, 33.35], [2.16, 9.047, 33.411], [2.167, 10.725, 31.167], [4.312, 12.148, 26.957], [4.298, 1.575, 28.95], [6.481, 2.937, 28.895], [6.466, 4.587, 26.953], [4.319, 0.287, 31.154], [4.298, 1.574, 33.354], [6.476, 2.923, 33.404], [6.468, 4.58, 31.157], [4.318, 6.002, 26.958], [4.306, 7.613, 28.965], [6.414, 9.085, 28.906], [6.471, 10.728, 26.948], [4.234, 6.276, 31.156], [4.306, 7.624, 33.339], [6.478, 9.029, 33.399], [6.472, 10.726, 31.167]]}, "superlattice_after_relaxing": {"cell_A": [[8.639, 0.0, 0.0], [0.0, 12.218, 0.0], [0.0, 0.0, 34.294]], "symbols": ["Al", "Sb", "Al", "Sb", "Al", "Sb", "Al", "Sb", "Al", "Sb", "Al", "Sb", "Al", "Sb", "Al", "Sb", "Al", "Sb", "Al", "Sb", "Al", "Sb", "Al", "Sb", "Al", "Sb", "Al", "Sb", "Al", "Sb", "Al", "Sb", "Al", "Sb", "Al", "Sb", "Al", "Sb", "Al", "Sb", "Al", "Sb", "Al", "Sb", "Al", "Sb", "Al", "Sb", "Al", "Sb", "Al", "Sb", "Al", "Sb", "Al", "Sb", "Al", "Sb", "Al", "Sb", "Al", "Sb", "Al", "Sb", "Cd", "S", "Cd", "S", "Cd", "S", "Cd", "Se", "Cd", "Se", "Cd", "S", "Cd", "S", "Cd", "Te", "Cd", "S", "Cd", "S", "Cd", "S", "Cd", "Te", "Cd", "S", "Cd", "S", "Cd", "S", "Cd", "Te", "Cd", "S", "Cd", "S", "Cd", "S", "Cd", "Se", "Cd", "Se", "Cd", "S", "Cd", "S", "Cd", "Te", "Cd", "S", "Cd", "S", "Cd", "S", "Cd", "Te", "Cd", "S", "Cd", "S", "Cd", "S", "Cd", "Te"], "positions_A": [[0.006, 0.181, 1.027], [-0.004, 1.721, 3.238], [2.16, 3.265, 3.352], [2.159, 4.772, 1.176], [-0.001, 0.219, 5.456], [0.0, 1.728, 7.662], [2.16, 3.271, 7.722], [2.16, 4.785, 5.531], [-0.0, 0.215, 9.857], [0.0, 1.728, 12.049], [2.159, 3.271, 12.12], [2.16, 4.779, 9.917], [0.0, 0.216, 14.235], [-0.002, 1.693, 16.434], [2.163, 3.217, 16.521], [2.157, 4.776, 14.333], [0.003, 6.286, 1.065], [-0.002, 7.845, 3.252], [2.16, 9.389, 3.376], [2.159, 10.88, 1.196], [-0.0, 6.328, 5.457], [0.001, 7.835, 7.662], [2.16, 9.377, 7.731], [2.16, 10.898, 5.552], [0.0, 6.32, 9.852], [0.0, 7.835, 12.038], [2.159, 9.375, 12.11], [2.16, 10.892, 9.917], [0.001, 6.334, 14.226], [-0.002, 7.817, 16.418], [2.161, 9.343, 16.503], [2.158, 10.883, 14.313], [4.314, 0.178, 1.036], [4.323, 1.721, 3.243], [6.479, 3.274, 3.377], [6.48, 4.779, 1.208], [4.32, 0.219, 5.459], [4.319, 1.729, 7.662], [6.479, 3.268, 7.731], [6.479, 4.788, 5.552], [4.319, 0.216, 9.855], [4.319, 1.728, 12.046], [6.479, 3.269, 12.113], [6.479, 4.781, 9.917], [4.318, 0.211, 14.226], [4.321, 1.692, 16.418], [6.476, 3.22, 16.488], [6.481, 4.781, 14.314], [4.316, 6.284, 1.043], [4.321, 7.842, 3.239], [6.478, 9.398, 3.359], [6.48, 10.88, 1.167], [4.32, 6.329, 5.451], [4.318, 7.834, 7.661], [6.479, 9.376, 7.727], [6.479, 10.897, 5.546], [4.319, 6.322, 9.857], [4.319, 7.833, 12.048], [6.479, 9.375, 12.114], [6.479, 10.89, 9.917], [4.318, 6.327, 14.239], [4.322, 7.813, 16.434], [6.478, 9.35, 16.518], [6.48, 10.884, 14.32], [0.003, 12.06, 18.494], [0.021, 1.363, 20.595], [2.159, 2.801, 20.538], [2.17, 4.403, 18.491], [0.0, 0.046, 22.784], [0.02, 1.352, 24.973], [2.164, 2.799, 24.902], [2.176, 4.35, 22.728], [8.641, 5.883, 18.395], [0.017, 7.388, 20.597], [2.219, 8.861, 20.41], [2.168, 10.551, 18.458], [0.091, 5.999, 22.852], [0.013, 7.41, 24.974], [2.159, 8.844, 24.96], [2.166, 10.495, 22.694], [4.317, 12.075, 18.484], [4.299, 1.364, 20.592], [6.481, 2.711, 20.414], [6.468, 4.405, 18.451], [4.32, 0.057, 22.787], [4.301, 1.355, 24.973], [6.477, 2.721, 24.959], [6.47, 4.355, 22.693], [4.317, 5.933, 18.464], [4.3, 7.384, 20.602], [6.418, 8.825, 20.44], [6.471, 10.54, 18.487], [4.236, 6.049, 22.791], [4.307, 7.41, 24.958], [6.48, 8.823, 24.952], [6.473, 10.495, 22.7], [0.007, 11.916, 26.965], [0.02, 1.344, 28.962], [2.16, 2.801, 28.937], [2.171, 4.366, 26.92], [0.0, 0.022, 31.16], [0.019, 1.408, 33.371], [2.162, 2.949, 33.419], [2.178, 4.34, 31.123], [8.637, 5.739, 26.932], [0.013, 7.396, 29.009], [2.221, 8.881, 28.859], [2.168, 10.507, 26.904], [0.087, 5.964, 31.258], [0.013, 7.466, 33.388], [2.164, 8.97, 33.52], [2.17, 10.49, 31.142], [4.314, 11.93, 26.96], [4.3, 1.346, 28.967], [6.48, 2.717, 28.862], [6.467, 4.362, 26.914], [4.32, 0.043, 31.176], [4.301, 1.412, 33.388], [6.479, 2.858, 33.544], [6.467, 4.331, 31.146], [4.319, 5.788, 26.959], [4.307, 7.387, 28.98], [6.418, 8.86, 28.868], [6.472, 10.5, 26.905], [4.239, 6.021, 31.166], [4.306, 7.459, 33.358], [6.476, 8.947, 33.499], [6.47, 10.491, 31.135]]}, "run_times": ["r²SCAN+rVV10 relaxation of a strained layer in VASP, 2 runs (4 to 32 atoms): 119 to 2,069 s each on 16 vCPUs (AMD EPYC, Intel Xeon).", "r²SCAN and HSE06 levels of a strained layer in VASP, 2 runs (4 to 32 atoms): 63 to 2,104 s each on 16 vCPUs (AMD EPYC, Intel Xeon).", "r²SCAN levels of a strained layer, without and with spin–orbit coupling, in VASP, 2 runs (4 to 32 atoms): 42 to 603 s each on 16 vCPUs (AMD EPYC, Intel Xeon).", "r²SCAN relaxation of the superlattice in VASP (128 atoms): 4,323 s on 60 vCPUs (AMD EPYC)."]}